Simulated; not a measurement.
{"formula": "Hf(CN2)2", "space_group": "Pbcn", "property": "large polarons", "method": {"name": "r²SCAN, by Fröhlich's model and Feynman's solution of it, from the band masses, the Born charges and the vibrations at Γ", "program": "dft", "known_error": "In our tests on six simple semiconductors and halides, the electrons' coupling lay within 20% of the value that follows from measurements in five (listed by Devreese, arXiv:cond-mat/0004497) and was half of it in CuCl (whose measured phonon we took from memory), and holes, edges of d or f bands and compounds of Pb, Bi or Po weren't tested."}, "notes": ["Spin–orbit coupling is left out. Where an edge is made of the levels of Hf, other than s levels, it can change that carrier's mass severalfold, and the other values change with the mass.", "Masses are in electron masses, at the polar phonons' energy from each band edge, and α is the Fröhlich coupling. The model leaves out short-range forces, which can trap a carrier whatever its α.", "The remaining notes are on the crystal's structure and ground state.", "The gap in r²SCAN is typically 20 to 30% too narrow, by our tests."], "values": {"electron_frohlich_coupling": 2.62, "electron_polaron_binding_meV": 184, "electron_polaron_mass_m_e": 1.9, "hole_frohlich_coupling": 2.98, "hole_polaron_binding_meV": 208, "hole_polaron_mass_m_e": 2.6, "mean_longitudinal_polar_phonon_meV": 69}, "structure": {"cell": {"a": 9.234, "b": 8.236, "c": 5.945}, "sites": [["Hf", "4c", 0, 0.1135, 0.25], ["C", "8d", 0.2353, 0.1449, 0.6118], ["N", "8d", 0.1208, 0.0744, 0.5607], ["N", "8d", 0.1546, 0.2872, 0.1579]], "relaxed_in": "r²SCAN", "starting_structure": "a calculated one from the Open Quantum Materials Database"}, "ground_state": {"method": "r²SCAN", "program": "dft", "energy_above_hull_meV_per_atom": 25, "magnetic_order": "none"}, "notes_on_the_results": {"notes": ["ε∞ is 4.11 and ε₀ is 11.7, and 1/ε∞ − 1/ε₀, as a mean over directions, is 0.160. The longitudinal polar modes that screen most lie between 30 and 278 meV. One mean stands for them only roughly.", "Electrons, at Γ: the conductivity mass is 1.0, and α uses ⟨√m⟩² = 1.1. Summed over the polar modes, α is 2.62, and with a mean phonon of 68 meV the length √(ħ/2mω) is 7.0 Å. The polaron is bound by 184 meV, and its mass is 1.9. With the band's anisotropy, the coupling is taken to add to the polaron's mass as α = 2.91 would in a round band. By direction and band, the masses run from about 0.51 to 2.2 or more, so one mass stands for them only roughly.", "Holes, at Γ: the conductivity mass is 1.2, and α uses ⟨√m⟩² = 1.4. Summed over the polar modes, α is 2.98, and with a mean phonon of 67 meV the length √(ħ/2mω) is 6.3 Å. The polaron is bound by 208 meV, and its mass is 2.6. With the band's anisotropy, the coupling is taken to add to the polaron's mass as α = 3.50 would in a round band. By direction and band, the masses run from about 0.63 to 5.7 or more, so one mass stands for them only roughly."]}, "run_times": {"this_property": ["r²SCAN DFPT Γ-point phonons, permittivity and Born charges with their ground state (28 atoms, 24 k-points, further k-points of its own for the field's response): 6 s on one H100 GPU.", "r²SCAN single point with band energies (28 atoms, 24 k-points, bands at 56 k-points): 12 s on 16 vCPUs (AMD EPYC).", "r²SCAN single point with band energies, 3 runs (28 atoms, 24 k-points): from 11 s (bands at 5 k-points) to 14 s (bands at 7 k-points) on 4 vCPUs (AMD EPYC), summing to 38 s.", "Together these used 5.7 vCPU-minutes and 6 s of an H100."]}}